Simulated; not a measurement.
{"series": "Wet etching by H₂O₂, as an oxidant, with 3 further water molecules: Ge–H, with OH or GeH₃ on the centre", "what_changes": "the number of GeH₃ groups on the centre", "about": "These values are gathered from the members' own records, and the series may have further members that aren't given here. A pair of members is compared in the methods that have both. The methods disagree on it if two put it in opposite orders, each by more than any stated margin, and it's otherwise too close to tell if one is within that margin. Signs are counted likewise. A percentage is null where the mean size is within the margin. Agreement between methods doesn't show that they're right.", "quantities": [{"quantity": "the free-energy barrier at 25 °C, in kJ/mol, as the largest rise from the separate reactants, their complex or an intermediate", "methods_and_checks": ["Each cluster is a free molecule, whose name gives the bond that breaks after a dash, or as atoms 1 and 2 of its SMILES, and one step's rate isn't a film's etch rate. The functionals' values are def2-TZVPD single points by PySCF 2.15.1, in SMD water unless another continuum is named, on B3LYP-D4's structures, which a learned potential proposed, and with B3LYP-D4's vibrations. Any CCSD(T) is Psi4 1.11's DLPNO, with MP2's correction to the basis limit and ωB97M-V's solvation. The separate reactants are the cluster alone, and the etchant with its waters, each at 1 mol/L but for water, which is pure. Every method's barrier is along the path whose top is the lowest found by ωB97M-V, though it may start from a minimum beside that path, and every method's highest free energy is on that same path, which needn't be the lowest by the other methods. These calculations missed their check against measurements. ωB97M-V's barriers are 13 kJ/mol (17%) off on average for molecules in water, and order 49 of 53 clearly different pairs rightly, but its differences are about as far off as the measured ones are large. Against films' etch rates it's 27 kJ/mol (30%) off for Si, Ge and their compounds, and 44 (54%) too low for metals' oxides. It orders only 24 of 35 clear pairs of films rightly, and wrongly makes nitride faster than silica in dilute HF, and Ge slower than Si in H₂O₂.", "In our oxidations by peroxides, ωB97M-V is on average 14 kJ/mol (about 12% of the barrier) above CCSD(T) at 100 highest saddles whose O–O is over 1.7 Å, by up to 49, but on average level with it at 292 shorter ones. So a barrier with a long O–O is probably too high, and its choice between two mechanisms with unlike O–O lengths is unreliable.", "The products' complex is the lowest oxidised form that was found, which may lie further steps beyond the last saddle."], "members": [{"member": "Ge(OH)₃–H", "note": "Oxidation in several steps.", "ωB97M-V": 139.9, "PBE0-D3(BJ)": 124.7, "r²SCAN-D4": 91.9, "LC-ωPBE-D3(BJ)": 164.1, "ωB97M-V in C-PCM": 134.7}, {"member": "Ge(GeH₃)(OH)₂–H", "note": "Oxidation in several steps.", "ωB97M-V": 146.0, "PBE0-D3(BJ)": 132.6, "LC-ωPBE-D3(BJ)": 168.1, "ωB97M-V in C-PCM": 142.1}, {"member": "Ge(GeH₃)₂(OH)–H", "note": "Oxidation in one step. Its record lists a doubt.", "ωB97M-V": 153.7, "PBE0-D3(BJ)": 119.5, "r²SCAN-D4": 78.8, "LC-ωPBE-D3(BJ)": 176.8, "ωB97M-V in C-PCM": 158.0}, {"member": "Ge(GeH₃)₃–H", "note": "Oxidation in one step. Its record lists a doubt.", "ωB97M-V": 152.2, "PBE0-D3(BJ)": 116.6, "r²SCAN-D4": 79.2, "LC-ωPBE-D3(BJ)": 173.3, "ωB97M-V in C-PCM": 164.3}]}, {"quantity": "the path's highest free energy above the separate reactants at 25 °C, in kJ/mol", "methods_and_checks": ["Each cluster is a free molecule, whose name gives the bond that breaks after a dash, or as atoms 1 and 2 of its SMILES, and one step's rate isn't a film's etch rate. The functionals' values are def2-TZVPD single points by PySCF 2.15.1, in SMD water unless another continuum is named, on B3LYP-D4's structures, which a learned potential proposed, and with B3LYP-D4's vibrations. Any CCSD(T) is Psi4 1.11's DLPNO, with MP2's correction to the basis limit and ωB97M-V's solvation. The separate reactants are the cluster alone, and the etchant with its waters, each at 1 mol/L but for water, which is pure. Every method's barrier is along the path whose top is the lowest found by ωB97M-V, though it may start from a minimum beside that path, and every method's highest free energy is on that same path, which needn't be the lowest by the other methods. These calculations missed their check against measurements. ωB97M-V's barriers are 13 kJ/mol (17%) off on average for molecules in water, and order 49 of 53 clearly different pairs rightly, but its differences are about as far off as the measured ones are large. Against films' etch rates it's 27 kJ/mol (30%) off for Si, Ge and their compounds, and 44 (54%) too low for metals' oxides. It orders only 24 of 35 clear pairs of films rightly, and wrongly makes nitride faster than silica in dilute HF, and Ge slower than Si in H₂O₂.", "In our oxidations by peroxides, ωB97M-V is on average 14 kJ/mol (about 12% of the barrier) above CCSD(T) at 100 highest saddles whose O–O is over 1.7 Å, by up to 49, but on average level with it at 292 shorter ones. So a barrier with a long O–O is probably too high, and its choice between two mechanisms with unlike O–O lengths is unreliable.", "The products' complex is the lowest oxidised form that was found, which may lie further steps beyond the last saddle."], "members": [{"member": "Ge(OH)₃–H", "ωB97M-V": 139.9, "PBE0-D3(BJ)": 124.7, "r²SCAN-D4": 91.9, "LC-ωPBE-D3(BJ)": 164.1, "ωB97M-V in C-PCM": 134.7}, {"member": "Ge(GeH₃)(OH)₂–H", "ωB97M-V": 146.0, "PBE0-D3(BJ)": 132.6, "LC-ωPBE-D3(BJ)": 168.1, "ωB97M-V in C-PCM": 142.1}, {"member": "Ge(GeH₃)₂(OH)–H", "ωB97M-V": 153.7, "PBE0-D3(BJ)": 119.5, "r²SCAN-D4": 78.8, "LC-ωPBE-D3(BJ)": 176.8, "ωB97M-V in C-PCM": 158.0}, {"member": "Ge(GeH₃)₃–H", "ωB97M-V": 152.2, "PBE0-D3(BJ)": 116.6, "r²SCAN-D4": 79.2, "LC-ωPBE-D3(BJ)": 173.3, "ωB97M-V in C-PCM": 164.3}]}, {"quantity": "the free energy of the whole reaction with the neutral reagent, between separate molecules with no explicit water at 25 °C, in kJ/mol", "methods_and_checks": ["Each cluster is a free molecule, whose name gives the bond that breaks after a dash, or as atoms 1 and 2 of its SMILES, and one step's rate isn't a film's etch rate. The functionals' values are def2-TZVPD single points by PySCF 2.15.1, in SMD water unless another continuum is named, on B3LYP-D4's structures, which a learned potential proposed, and with B3LYP-D4's vibrations. Any CCSD(T) is Psi4 1.11's DLPNO, with MP2's correction to the basis limit and ωB97M-V's solvation. The separate reactants are the cluster alone, and the etchant with its waters, each at 1 mol/L but for water, which is pure.", "Against eight measured equilibria, ωB97M-V's net reactions are 28 kJ/mol (109%) too favourable for the four in which HF replaces a borate's OH, and 6 (47%) off on average for the rest."], "members": [{"member": "Ge(OH)₃–H", "ωB97M-V": -372.4, "PBE0-D3(BJ)": -368.6, "r²SCAN-D4": -371.7, "LC-ωPBE-D3(BJ)": -374.5, "CCSD(T)": -384.4, "ωB97M-V in C-PCM": -370.6}, {"member": "Ge(GeH₃)(OH)₂–H", "ωB97M-V": -383.8, "PBE0-D3(BJ)": -378.7, "r²SCAN-D4": -382.3, "LC-ωPBE-D3(BJ)": -384.0, "CCSD(T)": -395.0, "ωB97M-V in C-PCM": -377.8}, {"member": "Ge(GeH₃)₂(OH)–H", "ωB97M-V": -376.1, "PBE0-D3(BJ)": -369.9, "r²SCAN-D4": -372.4, "LC-ωPBE-D3(BJ)": -376.2, "CCSD(T)": -385.4, "ωB97M-V in C-PCM": -368.3}, {"member": "Ge(GeH₃)₃–H", "ωB97M-V": -348.3, "PBE0-D3(BJ)": -343.7, "r²SCAN-D4": -345.5, "LC-ωPBE-D3(BJ)": -348.1, "CCSD(T)": -357.7, "ωB97M-V in C-PCM": -339.7}], "agreement": {"margin": 4.0, "all methods": {"on_each_member's_sign": {"agree": 4, "disagree": 0}, "on_each_pair's_order": {"agree": 5, "disagree": 0, "too_close_to_tell": 1}}, "PBE0-D3(BJ) against ωB97M-V": {"on_each_member's_sign": {"agree": 4, "disagree": 0}, "on_each_pair's_order": {"agree": 5, "disagree": 0, "too_close_to_tell": 1}, "mean_difference": 4.93, "mean_absolute_difference_as_percent_of_the_mean_size": 1.3, "mean_absolute_difference_in_changes_between_members_as_percent_of_their_mean_size": 7.0}, "r²SCAN-D4 against ωB97M-V": {"on_each_member's_sign": {"agree": 4, "disagree": 0}, "on_each_pair's_order": {"agree": 5, "disagree": 0, "too_close_to_tell": 1}, "mean_difference": 2.18, "mean_absolute_difference_as_percent_of_the_mean_size": 0.6, "mean_absolute_difference_in_changes_between_members_as_percent_of_their_mean_size": 9.3}, "LC-ωPBE-D3(BJ) against ωB97M-V": {"on_each_member's_sign": {"agree": 4, "disagree": 0}, "on_each_pair's_order": {"agree": 5, "disagree": 0, "too_close_to_tell": 1}, "mean_difference": -0.55, "mean_absolute_difference_as_percent_of_the_mean_size": 0.2, "mean_absolute_difference_in_changes_between_members_as_percent_of_their_mean_size": 6.4}, "CCSD(T) against ωB97M-V": {"on_each_member's_sign": {"agree": 4, "disagree": 0}, "on_each_pair's_order": {"agree": 5, "disagree": 0, "too_close_to_tell": 1}, "mean_difference": -10.5, "mean_absolute_difference_as_percent_of_the_mean_size": 2.8, "mean_absolute_difference_in_changes_between_members_as_percent_of_their_mean_size": 9.0}, "ωB97M-V in C-PCM against ωB97M-V": {"on_each_member's_sign": {"agree": 4, "disagree": 0}, "on_each_pair's_order": {"agree": 5, "disagree": 0, "too_close_to_tell": 1}, "mean_difference": 6.05, "mean_absolute_difference_as_percent_of_the_mean_size": 1.6, "mean_absolute_difference_in_changes_between_members_as_percent_of_their_mean_size": 20.1}}}]}